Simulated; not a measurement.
{"material": "amorphous SnO₂", "defect": "C in place of O", "method": "These results are calculated by density functional theory, in the hybrid HSE06 unless a key names another functional. The film is modelled by 6 periodic cells, with no surface, which were chosen from 8 for a low energy and a wide gap. First the learned potential PET-MAD-S 1.6 quenched them from the melt at about 60 K/ps, with springs to keep hot anions from pairing. r²SCAN then aged each by keeping whichever of over 100 local disturbances lowered it, and r²SCAN+rVV10 relaxed it to zero stress. Plain r²SCAN then relaxed its atoms once more. Each site is a random O atom of a cell. The film only relaxes about the defect, and isn't melted or annealed with it, so an impurity that was there during growth may be bonded otherwise. Our plane-wave PAW DFT code relaxed each charge at fixed volume and spin, first in r²SCAN (500 eV) from distorted starts and from the neighbouring charges' structures, and then in HSE06 (450 eV) from the best of those, at the k-point (¼, ¼, ¼), with Γ too for the band edges. Spin–orbit coupling and zero-point motion are left out. Charged cells have Kumagai and Oba's correction, and vertical levels that of Gake et al., both in our own code, with the film's dielectric constants from perturbation theory in r²SCAN, at Γ in one to three of its cells.", "known_error": "In our tests, mostly on vacancies, H and main-group guests in oxides and nitrides, a site's thermodynamic level in HSE06 moved by 0.05 eV in VASP at the same structures (root mean square), by 0.2 in a cell four times as large, and by 0.2 with 60% more starts, which moved a mean of six sites by 0.1. Most hardly moved, and a few by 1 eV or more. Those starts moved HSE06's vertical levels by 0.4 eV, and formation energies in both HSE06 and r²SCAN by 0.2, apart from two sites in Si₃N₄. Where we compared them, HSE06's gaps of such cells lay from about 1.5 eV under measured ones (SiO₂ and AlN) to about 1 over (Nb₂O₅), so whether a level near an edge is in a real film's gap isn't settled.", "check_against_measurements": "In HSE06, eleven vertical levels in amorphous oxides were 0.9 eV from measured absorption, photoemission and detrapping energies (root mean square), which misses our bar of 0.6, though an absorption also has the attraction that these leave out. The error in a change was 1.2 eV, against 2.1 for predicting none. HSE06's thermodynamic levels in two silicate glasses failed against redox potentials in melts: under 80% of pairs were in order, and changes were worse than predicting none. A melt compensates each charge and these cells don't, and the errors follow the defect's charge, by about 1 eV for each unit.", "definitions": "A level is the Fermi level at which two relaxed charges are equal in energy, whatever barrier lies between them. A vertical level keeps the atoms of its first charge, and has no attraction between electron and hole. Each method's edges are its own highest filled and lowest empty levels of the same cell with nothing added. They can be tail states, and they and the film's own traps can lie on the miscoordinated atoms that a fast quench leaves. U is the level at which a charge gains an electron less that at which it loses one. It is given only at sites where every carrier is on or beside the defect, so its mean needn't be the difference of the mean levels. A carrier counts as spread if under about half of it lies in a sphere of 15 atoms' volume. So small a cell can't hold a shallow, hydrogen-like state. A state with no unpaired electron is spin-restricted. Each method has its own state of each charge, which is the lowest that it found, except that one with a spread carrier has to be 0.7 eV lower to count, and one with a carrier trapped elsewhere 0.5 eV. Charges that weren't tried can be lower, as the film itself can trap further carriers. A bond is any contact within 0.45 Å of the covalent radii's sum that no third atom bridges at over 80°. Formation energies have the Fermi level at the method's own valence edge, and exchange atoms with graphite and O₂ molecules. They leave out what the glass itself gained, where undoing the defect shows a gain. An atom's spin or share is that in its Voronoi cell.", "charges_tried": ["+2", "+1", "0", "−1", "−2"], "site": "1 of 6", "place_angstrom": [1.65, 2.74, 5.68], "bonds_of_the_O_that_was_there_in_r2scan": "Sn at 1.94, Sn at 1.96 Å", "the_host_cells_atoms_by_number_of_bonds_in_r2scan": {"O": {"2": 5, "3": 62, "4": 3}, "Sn": {"5": 4, "6": 29, "7": 2}}, "structure_before_relaxing_made_from_the_r2scan_host": {"lattice_angstrom": [[10.602, -0.053, 0.239], [-0.054, 11.12, -0.264], [0.242, -0.263, 10.924]], "positions_angstrom": {"O1": [2.66, 5.49, 4.96], "O2": [7.41, 0.37, 5.89], "O3": [7.92, 1.94, 10.71], "O4": [7.89, 7.02, 9.37], "O5": [4.14, 10.23, 9.63], "O6": [2.91, 3.25, 3.35], "O7": [1.44, 6.96, 2.18], "O8": [3.65, 5.37, 1.95], "O9": [7.03, 9.07, 6.51], "O10": [3.47, 8.07, 3.47], "O11": [10.65, 2.33, 10.8], "O12": [3.92, 4.09, 7.29], "O13": [6.04, 5.16, 8.95], "O14": [4.78, 7.56, 8.81], "O15": [5.11, 10.48, 3.61], "O16": [9.92, 7.52, 5.98], "O17": [1.2, 3.6, 8.35], "O18": [5.1, 0.08, 7.73], "O19": [2.6, 2.43, 0.7], "O20": [1.76, 8.04, 5.67], "O21": [6.8, 9.24, 9.36], "O22": [4.66, 9.25, 1.39], "O23": [6.0, 4.23, 0.2], "O24": [6.29, 0.24, 0.86], "O25": [1.23, 9.69, 3.37], "O26": [10.28, 8.67, 0.26], "O27": [3.11, 0.75, 3.04], "O28": [4.24, 9.07, 6.22], "O29": [2.21, -0.26, 6.39], "O30": [0.73, 4.78, 10.64], "O31": [10.18, 0.69, 7.74], "O32": [8.98, 3.09, 8.54], "O33": [6.59, 1.6, 3.68], "O34": [6.72, 6.08, 1.84], "O35": [3.02, 1.63, 8.25], "O36": [5.17, 6.5, 6.67], "O37": [0.28, 1.32, 3.95], "O38": [4.67, 1.36, 5.63], "O39": [7.97, 6.03, 4.22], "O40": [9.54, 6.23, 1.57], "O41": [0.48, 0.4, 1.63], "O42": [7.64, 8.59, 0.93], "O43": [5.81, 3.66, 4.88], "O44": [5.17, 2.55, 1.91], "O45": [4.93, 7.05, 0.31], "O46": [6.6, 2.84, 7.31], "O47": [5.47, 1.95, 9.53], "O48": [8.61, 4.67, 10.46], "O49": [2.73, 6.84, 10.25], "O50": [7.82, 0.35, 8.64], "O51": [9.52, 8.58, 3.3], "O52": [3.47, 4.07, 9.98], "O53": [8.45, 3.22, 2.33], "O54": [2.49, 6.27, 7.48], "O55": [9.6, 10.63, 10.35], "O56": [7.67, 5.95, 6.82], "O57": [8.22, 11.07, 2.39], "O58": [10.66, 5.15, 7.08], "O59": [10.64, 6.65, 9.26], "O60": [1.75, 9.07, 8.59], "O61": [0.66, 3.79, 2.19], "O62": [6.53, 8.31, 3.24], "O63": [2.26, 9.52, 0.71], "O64": [1.62, 0.42, 9.66], "O65": [8.85, 3.56, 5.44], "O66": [9.93, 10.46, 5.32], "O67": [9.52, 8.97, 8.14], "O68": [0.2, 5.81, 4.02], "O69": [4.99, 6.31, 4.19], "Sn70": [1.95, 5.13, 3.09], "Sn71": [6.92, 5.88, 10.75], "Sn72": [9.34, 5.52, 5.63], "Sn73": [7.15, 1.9, 1.73], "Sn74": [8.64, 10.34, 6.86], "Sn75": [3.64, 7.3, 5.5], "Sn76": [6.51, 9.97, 2.09], "Sn77": [0.96, 10.14, 10.61], "Sn78": [3.13, 9.88, 2.65], "Sn79": [7.07, 3.28, 9.33], "Sn80": [10.19, 4.69, 9.04], "Sn81": [4.15, 3.81, 0.77], "Sn82": [4.93, 7.07, 2.36], "Sn83": [4.71, 2.22, 7.49], "Sn84": [6.59, 7.56, 7.84], "Sn85": [0.79, 0.98, 5.91], "Sn86": [2.92, 10.64, 7.94], "Sn87": [4.02, 8.39, 10.51], "Sn88": [3.98, 5.65, 8.75], "Sn89": [5.54, 10.44, 5.61], "Sn90": [6.33, 5.49, 5.34], "Sn91": [4.56, 2.13, 3.8], "Sn92": [0.55, 7.86, 4.03], "Sn93": [9.67, 4.19, 1.18], "Sn94": [8.71, 8.8, 10.06], "Sn95": [9.99, 10.62, 3.24], "Sn96": [6.08, -0.03, 9.67], "Sn97": [1.54, 1.96, 2.46], "Sn98": [2.0, 2.49, 9.81], "Sn99": [9.46, 1.25, 9.55], "Sn100": [8.16, 7.27, 2.6], "Sn101": [7.34, 2.36, 5.42], "Sn102": [0.69, 6.99, 0.25], "Sn103": [2.0, 4.42, 6.6], "Sn104": [0.64, 7.77, 7.4], "C105": [1.65, 2.74, 5.68]}}, "gap_in_hse06_ev": 2.41, "gap_in_r2scan_ev": 1.31, "levels": [{"charges": "+2/+1", "above_valence_edge_in_hse06_ev": null, "below_conduction_edge_in_hse06_ev": null, "notes_on_hse06": ["Here there is no value, as a carrier is spread over the cell at charge +1."]}, {"charges": "+1/0", "above_valence_edge_in_hse06_ev": null, "below_conduction_edge_in_hse06_ev": null, "notes_on_hse06": ["Here there is no value, as a carrier is spread over the cell at charge +1 and 0."]}, {"charges": "0/−1", "above_valence_edge_in_hse06_ev": null, "below_conduction_edge_in_hse06_ev": null, "notes_on_hse06": ["Here there is no value, as a carrier is spread over the cell at charge 0."]}, {"charges": "−1/−2", "above_valence_edge_in_hse06_ev": 3.05, "below_conduction_edge_in_hse06_ev": -0.63, "above_valence_edge_in_r2scan_ev": 2.27, "notes_on_hse06": ["Here it lies above the conduction edge, so charge −2 is at best metastable."]}], "vertical_levels": [{"from_charge": "−1", "to_charge": "0", "above_valence_edge_in_hse06_ev": 0.9, "below_conduction_edge_in_hse06_ev": 1.52}, {"from_charge": "−2", "to_charge": "−1", "above_valence_edge_in_hse06_ev": 1.42, "below_conduction_edge_in_hse06_ev": 0.99}], "states_in_hse06": [{"charge": "+2", "unpaired_electrons": 0, "carriers": "on or beside the defect", "lowest_of_the_charges_tried_at_fermi_levels": "throughout the gap", "formation_energy_in_r2scan_ev": 1.02, "correction_included_in_hse06_ev": 0.33, "bonds_of_the_added_C": "O at 1.38, O at 1.42, Sn at 2.17, Sn at 2.30 Å", "new_bonds_between_anions": ["O6–C105 at 1.38 Å", "O38–C105 at 1.42 Å"], "unpaired_electrons_tried_in_either_method": [0, 2], "starts": {"HSE06": 1, "r²SCAN": 9}, "largest_force_ev_per_angstrom": 0.029, "relaxed_positions_of_atoms_that_moved_over_0.15_angstrom": {"O2": [7.62, 0.24, 5.85], "O3": [7.76, 1.67, 10.76], "O4": [7.72, 7.21, 9.44], "O5": [4.51, 10.22, 9.27], "O6": [2.16, 3.13, 4.0], "O7": [1.68, 6.85, 1.82], "O8": [3.6, 5.11, 2.21], "O9": [7.13, 8.92, 6.69], "O11": [10.51, 2.41, 10.9], "O12": [3.94, 4.1, 7.5], "O15": [4.65, 10.73, 3.79], "O16": [9.92, 7.45, 6.31], "O17": [1.23, 3.45, 8.29], "O18": [5.07, 0.32, 6.89], "O20": [1.81, 8.11, 5.86], "O21": [6.91, 9.53, 10.42], "O22": [4.7, 9.04, 1.44], "O24": [5.81, 0.48, 1.28], "O26": [10.46, 8.68, 0.13], "O27": [2.9, 0.83, 2.91], "O28": [4.4, 9.03, 6.18], "O29": [2.19, -0.36, 6.25], "O31": [10.07, 0.75, 7.55], "O32": [8.98, 2.97, 8.65], "O33": [6.59, 1.46, 3.9], "O34": [6.56, 6.42, 1.86], "O35": [3.14, 1.4, 8.38], "O36": [5.14, 6.39, 6.55], "O37": [0.03, 1.26, 3.94], "O38": [3.58, 2.19, 5.5], "O42": [7.92, 8.5, 1.1], "O43": [5.9, 3.55, 5.02], "O44": [5.11, 2.74, 2.25], "O45": [4.7, 6.84, 0.19], "O49": [2.7, 7.01, 10.06], "O50": [7.88, 0.13, 8.72], "O53": [8.3, 3.38, 2.32], "O56": [7.64, 5.76, 6.75], "O57": [8.19, 11.19, 2.17], "O58": [10.68, 4.94, 7.02], "O60": [1.98, 9.25, 8.58], "O62": [6.72, 9.03, 3.57], "O63": [2.47, 9.82, 0.53], "O64": [1.13, 0.66, 9.53], "O66": [10.06, 10.13, 5.32], "O67": [9.71, 9.05, 8.29], "O68": [0.16, 6.22, 4.02], "O69": [5.15, 6.59, 4.1], "Sn70": [1.72, 5.32, 3.1], "Sn73": [7.12, 1.91, 1.93], "Sn76": [6.61, 9.91, 1.73], "Sn77": [1.05, 10.22, 10.46], "Sn82": [4.56, 6.95, 2.23], "Sn84": [6.61, 7.22, 7.73], "Sn86": [3.34, 10.47, 7.49], "Sn87": [4.09, 8.49, 10.36], "Sn88": [3.95, 5.67, 8.9], "Sn89": [5.94, 10.05, 5.27], "Sn90": [6.29, 5.41, 5.19], "Sn91": [4.55, 1.64, 3.81], "Sn92": [0.33, 8.3, 4.5], "Sn95": [9.9, 10.61, 3.11], "Sn96": [6.3, 0.16, 10.03], "Sn97": [1.29, 1.98, 2.44], "Sn99": [9.58, 1.14, 9.58], "Sn101": [7.46, 2.32, 5.56], "Sn104": [0.79, 7.8, 7.61], "C105": [2.27, 2.72, 5.3]}}, {"charge": "+1", "unpaired_electrons": 1, "carriers": "some spread over the cell", "bonds_of_the_added_C": "O at 1.38, O at 1.42, Sn at 2.17, Sn at 2.29 Å", "new_bonds_between_anions": ["O6–C105 at 1.38 Å", "O38–C105 at 1.42 Å"], "atoms_with_most_spin": [{"atom": "Sn89", "spin": 0.03, "from_the_added_atom_angstrom": 5.3, "bonds": "O at 2.07, O at 2.08, O at 2.12, O at 2.15, O at 2.16, O at 2.17 Å"}], "other_minima": [{"uncorrected_energy_over_this_in_hse06_ev": 0.72, "unpaired_electrons": 1, "carriers": "on or beside the defect"}], "unpaired_electrons_tried_in_either_method": [1, 3], "starts": {"HSE06": 3, "r²SCAN": 17}, "largest_force_ev_per_angstrom": 0.026, "relaxed_positions_of_atoms_that_moved_over_0.15_angstrom": {"O2": [7.63, 0.23, 5.84], "O3": [7.76, 1.67, 10.76], "O4": [7.73, 7.2, 9.44], "O5": [4.51, 10.23, 9.25], "O6": [2.14, 3.14, 4.0], "O7": [1.69, 6.85, 1.83], "O8": [3.59, 5.09, 2.21], "O9": [7.14, 8.91, 6.68], "O11": [10.51, 2.41, 10.9], "O12": [3.94, 4.11, 7.5], "O15": [4.66, 10.72, 3.77], "O16": [9.91, 7.45, 6.31], "O17": [1.23, 3.46, 8.29], "O18": [5.07, 0.33, 6.88], "O20": [1.81, 8.12, 5.86], "O21": [6.92, 9.54, 10.41], "O22": [4.7, 9.03, 1.43], "O24": [5.81, 0.48, 1.26], "O26": [10.46, 8.69, 0.15], "O27": [2.9, 0.84, 2.92], "O28": [4.4, 9.03, 6.18], "O29": [2.19, -0.35, 6.24], "O31": [10.07, 0.76, 7.54], "O32": [8.99, 2.97, 8.65], "O33": [6.6, 1.46, 3.89], "O34": [6.55, 6.41, 1.86], "O35": [3.14, 1.41, 8.37], "O36": [5.14, 6.39, 6.54], "O37": [0.02, 1.26, 3.93], "O38": [3.57, 2.2, 5.5], "O42": [7.92, 8.49, 1.09], "O43": [5.89, 3.54, 5.03], "O44": [5.12, 2.74, 2.26], "O45": [4.69, 6.82, 0.18], "O49": [2.69, 7.02, 10.07], "O50": [7.88, 0.14, 8.71], "O53": [8.29, 3.38, 2.32], "O56": [7.64, 5.75, 6.75], "O57": [8.18, 11.19, 2.16], "O58": [10.68, 4.95, 7.02], "O60": [1.98, 9.26, 8.58], "O62": [6.72, 9.0, 3.55], "O63": [2.48, 9.84, 0.53], "O64": [1.12, 0.67, 9.52], "O66": [10.07, 10.12, 5.32], "O67": [9.71, 9.05, 8.29], "O68": [0.16, 6.22, 4.02], "O69": [5.14, 6.57, 4.09], "Sn70": [1.72, 5.31, 3.11], "Sn73": [7.12, 1.91, 1.92], "Sn76": [6.6, 9.9, 1.71], "Sn77": [1.05, 10.22, 10.45], "Sn82": [4.55, 6.94, 2.22], "Sn84": [6.62, 7.21, 7.73], "Sn86": [3.35, 10.48, 7.48], "Sn87": [4.09, 8.5, 10.35], "Sn88": [3.94, 5.68, 8.92], "Sn89": [5.95, 10.04, 5.26], "Sn90": [6.28, 5.4, 5.19], "Sn91": [4.56, 1.64, 3.82], "Sn92": [0.34, 8.3, 4.5], "Sn95": [9.9, 10.61, 3.09], "Sn96": [6.3, 0.16, 10.02], "Sn97": [1.29, 1.99, 2.44], "Sn99": [9.58, 1.15, 9.57], "Sn101": [7.48, 2.31, 5.55], "Sn104": [0.79, 7.8, 7.62], "C105": [2.26, 2.72, 5.31]}}, {"charge": "0", "unpaired_electrons": 0, "carriers": "some spread over the cell", "bonds_of_the_added_C": "O at 1.38, O at 1.42, Sn at 2.17, Sn at 2.29 Å", "new_bonds_between_anions": ["O6–C105 at 1.38 Å", "O38–C105 at 1.42 Å"], "other_minima": [{"uncorrected_energy_over_this_in_hse06_ev": 0.71, "unpaired_electrons": 0, "carriers": "on or beside the defect"}, {"uncorrected_energy_over_this_in_hse06_ev": 0.87, "unpaired_electrons": 2}, {"uncorrected_energy_over_this_in_hse06_ev": 2.09, "unpaired_electrons": 2, "carriers": "on or beside the defect"}], "unpaired_electrons_tried_in_either_method": [0, 2], "starts": {"HSE06": 4, "r²SCAN": 24}, "largest_force_ev_per_angstrom": 0.045, "relaxed_positions_of_atoms_that_moved_over_0.15_angstrom": {"O2": [7.64, 0.23, 5.83], "O3": [7.77, 1.68, 10.75], "O4": [7.73, 7.2, 9.44], "O5": [4.52, 10.24, 9.24], "O6": [2.12, 3.16, 4.01], "O7": [1.71, 6.84, 1.84], "O8": [3.59, 5.08, 2.21], "O9": [7.14, 8.91, 6.67], "O11": [10.51, 2.42, 10.91], "O12": [3.94, 4.12, 7.5], "O15": [4.67, 10.72, 3.76], "O16": [9.91, 7.45, 6.31], "O18": [5.07, 0.34, 6.86], "O20": [1.81, 8.12, 5.86], "O21": [6.92, 9.54, 10.4], "O22": [4.69, 9.01, 1.41], "O24": [5.8, 0.48, 1.25], "O26": [10.46, 8.7, 0.16], "O27": [2.89, 0.85, 2.94], "O28": [4.4, 9.04, 6.18], "O29": [2.2, -0.34, 6.22], "O31": [10.07, 0.76, 7.53], "O32": [8.99, 2.98, 8.65], "O33": [6.61, 1.46, 3.89], "O34": [6.54, 6.41, 1.86], "O35": [3.14, 1.42, 8.36], "O36": [5.14, 6.39, 6.54], "O37": [0.01, 1.27, 3.93], "O38": [3.56, 2.22, 5.5], "O42": [7.92, 8.48, 1.08], "O43": [5.89, 3.53, 5.03], "O44": [5.12, 2.74, 2.26], "O45": [4.68, 6.8, 0.16], "O49": [2.68, 7.03, 10.07], "O50": [7.88, 0.15, 8.7], "O53": [8.29, 3.38, 2.31], "O56": [7.64, 5.73, 6.75], "O57": [8.18, 11.19, 2.14], "O58": [10.68, 4.96, 7.02], "O60": [1.98, 9.27, 8.58], "O62": [6.73, 8.99, 3.53], "O63": [2.48, 9.86, 0.52], "O64": [1.11, 0.68, 9.5], "O66": [10.08, 10.12, 5.32], "O67": [9.72, 9.06, 8.28], "O68": [0.16, 6.21, 4.02], "O69": [5.13, 6.56, 4.08], "Sn70": [1.72, 5.3, 3.12], "Sn73": [7.12, 1.91, 1.91], "Sn74": [8.76, 10.25, 6.89], "Sn76": [6.6, 9.9, 1.69], "Sn77": [1.05, 10.23, 10.44], "Sn82": [4.53, 6.93, 2.21], "Sn84": [6.62, 7.21, 7.72], "Sn86": [3.35, 10.49, 7.46], "Sn87": [4.08, 8.51, 10.34], "Sn88": [3.94, 5.68, 8.93], "Sn89": [5.96, 10.04, 5.25], "Sn90": [6.27, 5.4, 5.19], "Sn91": [4.57, 1.64, 3.83], "Sn92": [0.34, 8.3, 4.49], "Sn95": [9.9, 10.6, 3.08], "Sn96": [6.3, 0.17, 10.01], "Sn97": [1.28, 1.99, 2.43], "Sn99": [9.58, 1.16, 9.56], "Sn101": [7.49, 2.31, 5.55], "Sn104": [0.79, 7.8, 7.62], "C105": [2.25, 2.73, 5.31]}}, {"charge": "−1", "unpaired_electrons": 1, "carriers": "on or beside the defect", "formation_energy_in_r2scan_ev": 8.28, "correction_included_in_hse06_ev": -0.01, "bonds_of_the_added_C": "Sn at 2.10, Sn at 2.13, Sn at 2.20 Å", "atoms_with_most_spin": [{"atom": "C105", "spin": 0.85}], "unpaired_electrons_tried_in_either_method": [1], "starts": {"HSE06": 1, "r²SCAN": 24}, "largest_force_ev_per_angstrom": 0.017, "relaxed_positions_of_atoms_that_moved_over_0.15_angstrom": {"O4": [7.74, 7.13, 9.04], "O6": [2.57, 3.36, 3.18], "O12": [3.9, 4.05, 7.5], "O13": [5.96, 5.08, 9.29], "O15": [4.97, 10.45, 3.82], "O16": [10.07, 7.5, 6.04], "O20": [1.92, 8.01, 5.66], "O21": [6.79, 9.34, 9.58], "O22": [4.65, 9.57, 1.4], "O23": [5.92, 3.84, 0.47], "O24": [6.19, 0.53, 0.94], "O26": [10.32, 8.62, 0.11], "O27": [2.88, 0.78, 3.17], "O28": [4.65, 8.73, 6.28], "O29": [2.32, -0.43, 6.51], "O30": [0.63, 4.84, 10.5], "O33": [6.86, 1.36, 3.46], "O36": [5.13, 6.2, 6.65], "O38": [5.04, 1.34, 5.7], "O39": [7.99, 6.25, 4.19], "O42": [7.8, 8.06, 0.57], "O43": [5.53, 3.58, 4.81], "O44": [4.86, 2.59, 2.39], "O45": [4.96, 7.24, 0.37], "O48": [8.49, 4.75, 10.38], "O52": [3.4, 4.07, 10.16], "O53": [8.33, 3.37, 2.25], "O54": [2.38, 6.16, 7.53], "O57": [8.34, 10.56, 2.21], "O58": [10.58, 4.82, 6.87], "O59": [10.52, 6.62, 9.05], "O61": [0.51, 3.85, 2.06], "O62": [6.55, 8.48, 2.93], "O65": [8.13, 3.89, 5.23], "O66": [10.05, 10.38, 5.34], "O67": [9.68, 9.06, 8.09], "O69": [5.2, 6.37, 4.18], "Sn70": [1.84, 5.21, 3.01], "Sn71": [7.01, 6.19, 10.7], "Sn73": [6.78, 2.36, 1.65], "Sn75": [3.75, 7.18, 5.4], "Sn76": [6.38, 10.44, 2.33], "Sn81": [4.01, 3.76, 1.0], "Sn84": [6.4, 7.53, 7.59], "Sn85": [0.95, 0.84, 5.87], "Sn86": [2.94, 10.68, 8.09], "Sn89": [5.62, 10.37, 5.73], "Sn90": [6.45, 5.28, 5.25], "Sn91": [3.96, 2.28, 4.2], "Sn93": [9.56, 4.23, 1.06], "Sn94": [8.72, 8.77, 9.89], "Sn97": [1.32, 1.98, 2.38], "Sn101": [7.05, 2.22, 5.3], "Sn104": [0.78, 7.8, 7.41], "C105": [2.29, 2.48, 5.63]}}, {"charge": "−2", "unpaired_electrons": 0, "formation_energy_in_r2scan_ev": 10.55, "correction_included_in_hse06_ev": 0.16, "bonds_of_the_added_C": "Sn at 2.12, Sn at 2.15, Sn at 2.16, Sn at 2.35 Å", "unpaired_electrons_tried_in_either_method": [0], "starts": {"HSE06": 1, "r²SCAN": 11}, "largest_force_ev_per_angstrom": 0.013, "relaxed_positions_of_atoms_that_moved_over_0.15_angstrom": {"O2": [7.6, 0.29, 5.81], "O4": [7.73, 7.13, 9.03], "O6": [2.58, 3.37, 3.22], "O9": [7.23, 9.12, 6.57], "O12": [3.89, 4.14, 7.66], "O13": [5.98, 5.08, 9.31], "O15": [5.01, 10.36, 3.81], "O16": [10.14, 7.47, 6.1], "O19": [2.51, 2.33, 0.77], "O20": [1.98, 8.02, 5.67], "O21": [6.78, 9.36, 9.53], "O22": [4.67, 9.54, 1.4], "O23": [5.92, 3.83, 0.47], "O24": [6.25, 0.49, 0.93], "O27": [2.9, 0.76, 3.19], "O28": [4.77, 8.68, 6.26], "O29": [2.33, -0.48, 6.62], "O30": [0.65, 4.82, 10.52], "O31": [10.3, 0.8, 7.68], "O33": [6.92, 1.35, 3.42], "O35": [3.17, 1.58, 8.67], "O36": [5.16, 6.18, 6.64], "O38": [5.2, 1.25, 5.56], "O39": [8.04, 6.22, 4.19], "O42": [7.82, 8.06, 0.57], "O43": [5.57, 3.58, 4.76], "O44": [4.87, 2.53, 2.38], "O45": [4.97, 7.22, 0.36], "O46": [6.45, 2.86, 7.26], "O51": [9.64, 8.48, 3.37], "O52": [3.36, 4.11, 10.26], "O53": [8.32, 3.37, 2.26], "O54": [2.35, 6.17, 7.57], "O57": [8.4, 10.51, 2.29], "O58": [10.61, 4.77, 6.87], "O59": [10.52, 6.6, 9.08], "O60": [1.91, 8.99, 8.69], "O61": [0.51, 3.85, 2.08], "O62": [6.59, 8.46, 2.92], "O65": [8.16, 3.87, 5.27], "O66": [10.17, 10.34, 5.4], "O67": [9.74, 9.08, 8.13], "O69": [5.25, 6.36, 4.18], "Sn71": [7.05, 6.16, 10.7], "Sn73": [6.8, 2.34, 1.62], "Sn74": [8.82, 10.39, 6.86], "Sn75": [3.8, 7.17, 5.39], "Sn76": [6.42, 10.44, 2.34], "Sn80": [10.18, 4.64, 8.9], "Sn81": [4.03, 3.74, 1.02], "Sn83": [4.52, 2.21, 7.38], "Sn84": [6.39, 7.55, 7.57], "Sn85": [1.12, 0.93, 5.96], "Sn86": [2.91, 10.69, 8.2], "Sn88": [3.89, 5.66, 8.96], "Sn89": [5.69, 10.37, 5.73], "Sn90": [6.49, 5.26, 5.26], "Sn91": [3.99, 2.27, 4.2], "Sn93": [9.56, 4.23, 1.07], "Sn94": [8.71, 8.78, 9.87], "Sn95": [10.0, 10.56, 3.38], "Sn97": [1.33, 1.99, 2.44], "Sn101": [7.07, 2.2, 5.3], "Sn104": [0.86, 7.77, 7.45], "C105": [2.7, 2.41, 5.92]}}]}